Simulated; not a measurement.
{"formula": "C10H14B2CdCl4N2O4", "space_group": "P-1", "property": "spin–orbit splittings at the band edges", "method": {"name": "r²SCAN with spin–orbit coupling", "program": "dft", "known_error": "In our tests on 11 semiconductors with no atom heavier than tellurium, r²SCAN's split-off energies were typically 5% under the measured ones (in Carrier and Wei, arXiv:cond-mat/0403409), while its gaps are usually too narrow, and its spin splittings have had only one test against measurement (Sakano et al., arXiv:1205.3005)."}, "notes": ["The bands, and so the gap, were made self-consistent with spin–orbit coupling, with no atom moved.", "The crystal has an inversion, which with time reversal keeps every level twofold, so no band's spins are split.", "Coordinates of k are in the reciprocal axes of the conventional cell.", "The remaining notes are on the crystal's structure and ground state.", "The gap in r²SCAN+rVV10 is typically 20 to 30% too narrow, by our tests."], "structure": {"cell": {"a": 6.87, "b": 9.03, "c": 14.359, "alpha": 95.25, "beta": 103.66, "gamma": 108.29}, "sites": [["N", "2i", 0.1595, 0.4791, 0.2226], ["N", "2i", 0.2757, 0.4138, 0.8654], ["H", "2i", 0.1098, 0.2394, 0.1956], ["H", "2i", 0.1175, 0.2147, 0.3695], ["H", "2i", 0.1625, 0.4913, 0.1518], ["H", "2i", 0.1737, 0.4562, 0.4855], ["H", "2i", 0.2186, 0.7186, 0.2506], ["H", "2i", 0.2166, 0.1749, 0.8343], ["H", "2i", 0.2559, 0.0732, 0.5053], ["H", "2i", 0.2461, 0.921, 0.3627], ["H", "2i", 0.2505, 0.3997, 0.9322], ["H", "2i", 0.2785, 0.8399, 0.5935], ["H", "2i", 0.2815, -0.0036, 0.735], ["H", "2i", 0.3458, 0.6551, 0.8986], ["H", "2i", 0.369, 0.4596, 0.6188], ["H", "2i", 0.4133, 0.6974, 0.7365], ["Cd", "2i", 0.2462, 0.9354, 0.0534], ["B", "2i", 0.245, 0.7637, 0.4561], ["B", "2i", 0.2653, 0.1468, 0.64], ["C", "2i", 0.1326, 0.3382, 0.2505], ["C", "2i", 0.1392, 0.3279, 0.3465], ["C", "2i", 0.1726, 0.4637, 0.4106], ["C", "2i", 0.1962, 0.613, 0.2835], ["C", "2i", 0.204, 0.611, 0.3807], ["C", "2i", 0.2565, 0.2838, 0.8055], ["C", "2i", 0.2863, 0.2949, 0.7138], ["C", "2i", 0.3319, 0.5597, 0.8434], ["C", "2i", 0.3407, 0.4462, 0.6891], ["C", "2i", 0.3657, 0.5793, 0.7537], ["O", "2i", 0.2556, 0.9076, 0.4309], ["O", "2i", 0.2568, 0.0035, 0.6659], ["O", "2i", 0.2598, 0.1671, 0.5471], ["O", "2i", 0.2644, 0.7448, 0.5499], ["Cl", "2i", 0.1732, 0.2027, 0.0272], ["Cl", "2i", 0.2261, 0.9929, 0.2317], ["Cl", "2i", 0.2633, 0.6557, 0.0589], ["Cl", "2i", 0.3317, 0.9323, 0.8789]], "relaxed_in": "r²SCAN+rVV10", "starting_structure": "a measured one from the Crystallography Open Database"}, "values": {"r²SCAN_gap_without_the_coupling_eV": 3.17, "r²SCAN_gap_with_the_coupling_eV": 3.17, "valence_top_at": "near k = (0.08, 0.25, −0.33)", "conduction_bottom_at": "zone-boundary point k = (0, 0.5, −0.5)", "valence_spin_splitting_meV": 0, "valence_spin_splitting_coefficient_α_eV_Å": 0, "conduction_spin_splitting_meV": 0, "conduction_spin_splitting_coefficient_α_eV_Å": 0}, "ground_state": {"method": "r²SCAN+rVV10", "program": "dft", "energy_above_hull_meV_per_atom": 184, "magnetic_order": "none"}, "notes_on_the_results": {"notes": ["Without the coupling, neither edge is a threefold level that lies clear of the other bands, so no split-off energy is given."]}, "run_times": {"this_property": ["r²SCAN single point, 2 runs (74 atoms): 9 s (12 k-points) and 82 s (60 k-points) on 16 vCPUs (AMD EPYC).", "r²SCAN single point with band energies, 3 runs (74 atoms, 12 k-points): from 17 s (bands at 15 k-points) to 50 s (bands at 52 k-points) on 16 vCPUs (Intel Xeon), summing to 1.9 min.", "r²SCAN+SOC single point with band energies (74 atoms, 12 k-points, with a search for the band edges over many further k-points): 40 s on 16 vCPUs (AMD EPYC).", "Together these used 66 vCPU-minutes."]}}